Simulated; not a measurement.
{"formula": "Ba2Pt2Au", "space_group": "C2/c", "property": "Bader charges", "method": {"name": "r²SCAN, with Bader's analysis of the density", "program": "our DFT code", "known_error": "In our tests on over 100 crystals, our DFT code's and VASP's mean charges of an element differed by 0.01 e in the median, and by about 0.3 e at most, in perchlorates, where our DFT code's match a calculation with all the electrons."}, "notes": ["A Bader charge is not an oxidation state: in a salt it's usually smaller, and in an alloy it also counts how the atoms share the space.", "Our own script averages the atoms' charges, and gives any maximum of the density on a bond between two like atoms of a non-metal or metalloid to those atoms.", "Electrons between the atoms, as in an electride, count as an atom's unless the density has a maximum there.", "The values leave out spin–orbit coupling."], "values": {"mean_charges_e": {"Ba": 1.27, "Pt": -0.92, "Au": -0.68}, "mean_basin_volumes_Å3": {"Ba": 25.1, "Pt": 26.2, "Au": 27.4}}, "structure": {"cell": {"a": 9.998, "b": 5.988, "c": 8.942, "beta": 103.77}, "sites": [["Ba", "8f", 0.1503, 0.1418, 0.1535], ["Pt", "8f", 0.132, 0.3649, 0.5055], ["Au", "4e", 0, 0.6468, 0.25]], "relaxed_in": "r²SCAN", "starting_structure": "a calculated one from the Alexandria database"}, "ground_state": {"method": "r²SCAN", "program": "our DFT code", "energy_above_hull_meV_per_atom": 57, "magnetic_order": "none"}, "run_times": {"this_property": ["Our DFT code, r²SCAN single point with Bader charges (10 atoms, 405 k-points): 26 s on 16 vCPUs (Intel Xeon)."]}}